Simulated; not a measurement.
{"formula": "CrAg2Au8", "space_group": "P-1", "property": "Mössbauer parameters", "of": {"nucleus": "197Au"}, "method": {"name": "r²SCAN", "program": "dft", "known_error": "Those of linear gold(I) were 11 to 38% too small, and those of square-planar gold(III) up to 1.9 mm/s off, most of all where the measured one is near zero. These runs use the DFT code's usual PAW data, as the ground state did."}, "notes": ["The hyperfine field rests on the calculated magnetic order, leaves out its orbital and dipolar parts, which can be as large, and isn't given as a value. It has hardly been tested at this nucleus, and may be several times off.", "Spin–orbit coupling is left out, which can move the gradients at and beside Au. In our tests it moved some heavy elements' by next to nothing, and Bi's in Bi₂Se₃ by over half.", "The gradients are those of the magnetic state, whose order, uneven filling of the orbitals or slight distortion can give a site a gradient or an asymmetry that the structure's symmetry forbids.", "The remaining notes are on the crystal's structure and ground state.", "r²SCAN puts the magnetic metals Cr, Fe and Co too low in energy beside many of their compounds, so one that has been made can seem unstable, most of all where that element is among its competing phases.", "r²SCAN can give a metal moments that are too large, or that the real one lacks, and can choose the wrong order."], "caution": "Some of these results are doubtful; see the notes after them.", "structure": {"cell": {"a": 5.005, "b": 5.015, "c": 7.728, "alpha": 95.75, "beta": 91.51, "gamma": 99.23}, "sites": [["Cr", "1a", 0, 0, 0], ["Ag", "2i", 0.3657, 0.1848, 0.7261], ["Au", "2i", 0.0874, 0.5457, 0.1771], ["Au", "2i", 0.1768, 0.0893, 0.3577], ["Au", "2i", 0.273, 0.6371, 0.5431], ["Au", "2i", 0.4575, 0.7349, 0.9103]], "relaxed_in": "r²SCAN", "starting_structure": "a calculated one from the Alexandria database"}, "values": {"sites": {"Au1": {"isomer_shift_mm_per_s": null, "quadrupole_splitting_mm_per_s": -0.42, "Vzz_1e21_V_per_m2": -3.93, "asymmetry": 0.15, "Vzz_axis": "towards a neighbouring Au", "contact_hyperfine_field_T": null}, "Au2": {"isomer_shift_mm_per_s": null, "quadrupole_splitting_mm_per_s": 0.46, "Vzz_1e21_V_per_m2": 3.95, "asymmetry": 0.73, "Vzz_axis": "along its bonds to Ag and Cr", "contact_hyperfine_field_T": null}, "Au3": {"isomer_shift_mm_per_s": null, "quadrupole_splitting_mm_per_s": 0.3, "Vzz_1e21_V_per_m2": 2.56, "asymmetry": 0.77, "Vzz_axis": "at 34° to its shortest bond (to Ag)", "contact_hyperfine_field_T": null}, "Au4": {"isomer_shift_mm_per_s": null, "quadrupole_splitting_mm_per_s": 0.41, "Vzz_1e21_V_per_m2": 3.83, "asymmetry": 0.11, "Vzz_axis": "at 87° to its shortest bond (to Au)", "contact_hyperfine_field_T": null}}}, "ground_state": {"method": "r²SCAN", "program": "dft", "energy_above_hull_meV_per_atom": 19, "magnetic_order": "antiferromagnetic"}, "notes_on_the_results": {"notes": ["The parameters are for atoms at rest. Velocities are for the γ ray of 77.3 keV. The splitting has the sign of eQVzz, for the ground level's tabulated quadrupole moment Q of +547 mb (Stone, IAEA, INDC(NDS)-0833, 2021). A site's number counts its element's sites in the structure's order.", "At Au1 the isomer shift comes out as +0.55 mm/s.", "At Au1, a coarser mesh of k-points changes the quadrupole splitting by 0.03 mm/s.", "At Au1 the calculation gives a contact hyperfine field of size 21.1 T.", "At Au2 the isomer shift comes out as +0.32 mm/s.", "At Au2, a coarser mesh of k-points changes the quadrupole splitting by 0.04 mm/s.", "At Au2 the calculation gives a contact hyperfine field of size 2.6 T.", "At Au3 the isomer shift comes out as −0.27 mm/s.", "At Au3, a coarser mesh of k-points changes the quadrupole splitting by 0.03 mm/s.", "At Au3 the calculation gives a contact hyperfine field of size 6.2 T.", "At Au4 the isomer shift comes out as +0.59 mm/s.", "At Au4, a coarser mesh of k-points changes the quadrupole splitting by 0.03 mm/s.", "At Au4 the calculation gives a contact hyperfine field of zero.", "By Löwdin's projections in the DFT code, Au1's d orbitals hold 9.76 electrons, and dxy + dx²−y² − (dxz + dyz)/2 − dz² is +0.01, with z along the axis of Vzz; Au2's d orbitals hold 9.77 electrons, and dxy + dx²−y² − (dxz + dyz)/2 − dz² is +0.01, with z along the axis of Vzz; Au4's d orbitals hold 9.77 electrons, and dxy + dx²−y² − (dxz + dyz)/2 − dz² is 0.00, with z along the axis of Vzz. These counts move charge from anions to cations, so they compare only between sites with like neighbours, and to about 0.03 electron. A positive imbalance makes Vzz more positive, but uneven p orbitals, which aren't counted, often outweigh it.", "The isomer shift is against a source in Pt, from the density at the nucleus by a straight line that is fitted to the measured shifts of 12 sites. It misses those by nearly a fifth of their range, so the shift isn't given as a value."]}, "run_times": {"this_property": ["r²SCAN single point with electric field gradients (22 atoms, 560 k-points, spin-polarised): 82 s on 60 vCPUs (Intel Xeon).", "r²SCAN single point with electric field gradients on a coarser k-mesh as a check (22 atoms, 270 k-points, spin-polarised): 1.9 min on 16 vCPUs (Intel Xeon).", "r²SCAN single point (22 atoms, 270 k-points, spin-polarised): 2.5 min on 16 vCPUs (AMD EPYC).", "Together these used 2.5 vCPU-hours."]}}